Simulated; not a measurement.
{"formula": "AgI", "space_group": "P6_3mc", "property": "the gap in a hybrid whose exact exchange follows the crystal's screening at every distance", "method": {"name": "a range-separated dielectric-dependent hybrid, starting from the crystal as relaxed in r²SCAN+rVV10", "program": "dft", "run_in": "DD-RSH-CAM with spin–orbit coupling", "in_general": "DD-RSH-CAM (Chen et al., 2018, Phys. Rev. Materials 2, 073803) has full exact exchange at short range, and at long range a share 1/ε∞, by r²SCAN. Elements beyond Ni bring spin–orbit coupling, except beside some lanthanides. Zero-point motion is omitted. On 37 semiconductors without O or Cu, at measured cells, its mean error was 0.16 eV, and plain HSE06's 0.22. Many oxides' gaps are 0.5 to 1 eV too wide. The DFT code gives the permittivity, the screening and the levels. Our own scripts fit the range, and find the band edges, taking levels between the k-mesh's points from a like hybrid of shorter range."}, "structure": {"cell": {"a": 4.605, "c": 7.538}, "sites": [["Ag", "2b", "1/3", "2/3", 0], ["I", "2b", "1/3", "2/3", 0.3742]], "relaxed_in": "r²SCAN+rVV10", "starting_structure": "a measured one from the Crystallography Open Database"}, "values": {"band_gap_by_DD-RSH-CAM_in_eV": 3.28, "excess_of_the_least_direct_gap_over_the_band_gap_by_DD-RSH-CAM_in_eV": 0, "electronic_permittivity_by_r²SCAN": 4.67, "inverse_range_of_the_screening_in_Å⁻¹": 1.19}, "notes_on_the_results": {"notes": ["The DFT code calculated the crystal as relaxed in r²SCAN+rVV10, with no atom moved, and made its orbitals self-consistent in the dielectric-dependent hybrid DD-RSH-CAM. Here its share of exact exchange falls from 100% at short range to 21.4% at long range, and the rest is PBE's. The share is half way down when two electrons are 0.40 Å apart.", "The share at long range is the inverse of the electronic permittivity, which by perturbation theory in r²SCAN is 4.67, the mean of the principal values 4.64, 4.64 and 4.72.", "The inverse range, μ = 1.19 Å⁻¹, is fitted to the screening, as calculated at 572 wavevectors in the random-phase approximation on r²SCAN's bands.", "Band gap in DD-RSH-CAM, with spin–orbit coupling: 3.28 eV, direct, at Γ. Without the coupling the band gap is 3.58 eV."]}, "run_times": {"this_calculation": ["r²SCAN DFPT permittivity and Born charges with their ground state (4 atoms, 144 k-points, 600-point k-mesh for the field's response in a reduced basis): 1.7 min on 4 vCPUs (AMD EPYC).", "RPA@r²SCAN dielectric matrix at one q-point with its ground state (4 atoms, 4 k-points, 1,243 empty bands, 150 eV screening cutoff): 17 s on 16 vCPUs (AMD EPYC).", "DD-RSH-CAM single point (4 atoms, 75 k-points): 13 s on 16 vCPUs (AMD EPYC).", "DD-RSH-CAM's screened stand-in single point with band energies (4 atoms, 75 k-points, bands at 1 k-point): 18 s on 16 vCPUs (Intel Xeon).", "r²SCAN+SOC single point with band energies (4 atoms, 75 k-points, with a search for the band edges over many further k-points): 17 s on 16 vCPUs (Intel Xeon).", "DD-RSH-CAM+SOC single point (4 atoms, 75 k-points): 91 s on 16 vCPUs (AMD EPYC).", "Together these used 48 vCPU-minutes."]}}